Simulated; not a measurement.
{"formula": "CsTl2AcCl6", "space_group": "R3", "property": "electric field gradients and quadrupole couplings", "method": {"name": "r²SCAN+rVV10", "program": "dft", "known_error": "In our tests on 74 crystals, 83 quadrupole couplings of various elements lay typically 10% from the measured ones, and within 25% four times in five, though small ones can be far off."}, "notes": ["The gradients are for atoms at rest. Vzz is the tensor's principal value of largest size. A coupling is the size of eQVzz/h, for the isotope's tabulated quadrupole moment Q (Stone, IAEA, INDC(NDS)-0833, 2021). A site's number counts its element's sites in the structure's order.", "Spin–orbit coupling is left out, which can move the gradients at and beside Tl. In our tests it moved some heavy elements' by next to nothing, and Bi's in Bi₂Se₃ by over half.", "We haven't compared a gradient at Tl1, Tl2 and Ac with measurement, so the known error doesn't cover it.", "The remaining notes are on the crystal's structure and ground state.", "Without spin–orbit coupling, the gap in r²SCAN+rVV10 of a halide of Tl or Pb is typically about 10% too narrow.", "With spin–orbit coupling a gap in r²SCAN+rVV10 is usually too narrow, so it needn't be nearer the real one than the gap without."], "caution": "The crystal's structure or ground state is in some doubt; see the notes after the results.", "values": {"sites": {"Cs": {"Vzz_1e21_V_per_m2": 7.26, "asymmetry": 0.0, "isotope": "133Cs", "quadrupole_coupling_size_MHz": 0.602, "highest_NQR_line_MHz": 0.129}, "Tl1": {"Vzz_1e21_V_per_m2": 4.32, "asymmetry": 0.0}, "Tl2": {"Vzz_1e21_V_per_m2": -0.46, "asymmetry": 0.0}, "Ac": {"Vzz_1e21_V_per_m2": 6.85, "asymmetry": 0.0}, "Cl1": {"Vzz_1e21_V_per_m2": -1.63, "asymmetry": 0.63, "Vzz_axis": "at 78° to its shortest bond (to Ac)", "isotope": "35Cl", "quadrupole_coupling_size_MHz": 3.23, "highest_NQR_line_MHz": 1.72}, "Cl2": {"Vzz_1e21_V_per_m2": -2.46, "asymmetry": 0.66, "Vzz_axis": "at right angles to c", "isotope": "35Cl", "quadrupole_coupling_size_MHz": 4.86, "highest_NQR_line_MHz": 2.6}}}, "structure": {"cell": {"a": 8.202, "c": 18.817}, "sites": [["Cs", "3a", 0, 0, 0], ["Tl", "3a", 0, 0, 0.2324], ["Tl", "3a", 0, 0, 0.7521], ["Ac", "3a", 0, 0, 0.5276], ["Cl", "9b", 0.0458, 0.7151, 0.1266], ["Cl", "9b", 0.0917, 0.3893, 0.298]], "relaxed_in": "r²SCAN+rVV10", "starting_structure": "a calculated one from the Alexandria database"}, "ground_state": {"method": "r²SCAN+rVV10", "program": "dft", "energy_above_hull_meV_per_atom": 94, "magnetic_order": "none"}, "notes_on_the_results": {"notes": ["By Löwdin's projections, Cl1's p orbital along the axis of Vzz holds 1.84 electrons, and the two across it 1.80 each on average; Cl2's p orbital along the axis of Vzz holds 1.84 electrons, and the two across it 1.79 each on average. These counts move charge from anions to cations, so they compare only between sites with like neighbours, and to about 0.03 electron. In our tests an imbalance of under 0.2 electron followed the gradient poorly.", "The remaining notes are on the crystal's structure and ground state.", "The crystal's relaxation moved far from the starting structure."]}, "run_times": {"this_property": ["r²SCAN+rVV10 single point with electric field gradients (10 atoms, 5×5×5 k-mesh): 51 s on 4 vCPUs (Intel Xeon).", "r²SCAN+rVV10 single point (10 atoms, 5×5×5 k-mesh): 67 s on 4 vCPUs (Intel Xeon).", "Together these used 7.9 vCPU-minutes."]}}